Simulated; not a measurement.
{"fragment": "CH3O", "formula": "CH3O", "face": "CoAl(110)", "about": "Part of a network of reactions for the thermal atomic layer deposition of CoAl on itself. The slab was cut from the crystal at rev-vdW-DF2's lattice (a = 2.839 Å), and is 6.2 Å thick, with its lowest 50% of atoms held and Al and Co outermost. It's the face that NiAl and RhAl have lowest in rev-vdW-DF2, and its surface energy is 5% above that of CoAl's own lowest, (210), at the middle of the film's range of chemical potentials. In rev-vdW-DF2's tests of this slab with Cl, CO and an adatom, a finer k-mesh than the energies' moved an energy of adsorption by up to 0.02 eV (0.8%), a wider cell (where the site was the same) by 0.006 eV (0.3%), and more held layers by 0.04 eV (1.9%), where the percentages are of those energies' mean size. The clean slab has no moment in rev-vdW-DF2, but r²SCAN+rVV10 has a magnetic state that is 41 meV an atom lower, which isn't used.", "method": "Plane-wave PAW DFT. rev-vdW-DF2 made the structures and vibrations, from starts that learned potentials proposed, and r²SCAN+rVV10, optB88-vdW and RPBE are single points on those structures. optB88-vdW is close kin to rev-vdW-DF2, so their agreement shows little, and RPBE has no dispersion, so it binds large fragments too weakly. A star marks what is adsorbed. Each fragment is alone in its cell on a clean face, where a film that grows is crowded and rough. Energies are electronic, with no zero-point energy unless they say so. The slab is Al32Co32, with its lowest 32 atoms held, in a cell of 0.91 nm² by 22.5 Å, with a dipole correction. Its k-mesh is 2×2 shifted for structures and 3×3 shifted for energies, which are extrapolated from a Gaussian smearing of 0.2 eV. Each energy had a search for lower electronic states. rev-vdW-DF2's also tested for a magnet, and the other methods have spin only where it found one. Free molecules and solids were relaxed in rev-vdW-DF2 too, in cells and meshes of their own, and each method has one cutoff for them and the slab. Atoms count as bonded within 1.22 times the sum of their covalent radii plus 0.1 Å, and hollows of different stacking aren't told apart. Wavenumbers are with the slab held still, so by the reduced mass the stretch of a bond to one of its atoms is too low, by up to about half where that atom is much the lighter.", "search": "The learned potential PET-MAD relaxed 40 starts, which were made by docking it at random sites. It then tried 16 changes to the lowest. Another learned potential relaxed 96 more starts. DFT relaxed 3 of the proposed structures.", "known_errors": ["Against 9 binding energies of H, O and small molecules on Ru, Rh and Ir, derived from measurements, the mean absolute error was 0.33 eV (29% of the mean size) in rev-vdW-DF2, 0.49 (43%) in r²SCAN+rVV10, 0.33 (29%) in optB88-vdW and 0.29 (25%) in RPBE. In rev-vdW-DF2, all of them were too strong. RPBE's error is mostly that of NH₃ and two alkanes, which it binds too weakly or not at all. In rev-vdW-DF2, 7 differences between them of over 0.2 eV (0.61 on average) were 25% off, and 100% had the right sign. So rev-vdW-DF2 missed our pass mark (0.2 eV and 25%, with differences under 50% off and 85% right in sign). Trends between faces are barely tested. No measured case had a halogen, a precursor or a large ligand, or was on Mo or a compound.", "A random 75 early fragments were searched again, about three times as hard and from another seed. In rev-vdW-DF2 that found a state over 0.1 eV lower (3% of a mean formation energy) in 6 of them, by at most 0.8 eV. The larger ones among them had had about 50 to 65 starts on PET-MAD, where later ones have 112."], "first_starts_that_became_something_else_on_PET-MAD": {"HCO* + 2 H*": 1}, "formation_energy_eV": {"reaction": "CH4(g) + H2O(g) → CH3O* + 1.5 H2(g)", "rev-vdW-DF2": 0.02, "r²SCAN+rVV10": -0.07, "optB88-vdW": -0.08, "RPBE": 0.9, "range": "0.98 eV, 366% of their mean size (0.10 eV without RPBE)", "signs": "differ, but only by RPBE's"}, "in_rev-vdW-DF2": {"bonded": "O to 1 Al and 2 Co", "bonds_to_the_slab_Å": {"O5–Al(s)": [1.85], "O5–Co(s)": [2.04, 2.04]}, "own_bonds_Å": {"C1–H2": 1.1, "C1–H3": 1.1, "C1–H4": 1.1, "C1–O5": 1.44}, "bader_charge_e": -0.74, "bader_charges_e": {"C1": 0.46, "H2": 0.03, "H3": 0.03, "H4": 0.03, "O5": -1.28}, "work_function_eV": {"clean": 5.0, "with_it": 4.41}, "d_band_centre_of_the_bonded_atoms_when_clean_eV": -0.72, "largest_move_of_a_slab_atom_Å": 0.19, "wavenumbers_cm-1": "106 122 162 291 297 405 990 1133 1145 1412 1429 1433 2928 3008 3019", "poses_and_their_eV_above_it_on_the_structures_mesh": [["O to 1 Al and 2 Co", 0.0], ["O to 2 Al and 1 Co", 0.02]], "structure_Å": "C1 0.00 0.00 2.58; H2 0.88 -0.60 2.85; H3 0.10 1.02 2.98; H4 -0.91 -0.47 2.98; O5 -0.09 0.06 1.15; Al(s) -1.27 0.90 -0.01; Co(s) 1.36 0.64 -0.16; Co(s) -0.15 -1.50 -0.16"}, "run_times": ["a search for a fragment's poses with the learned potential PET-MAD (69 atoms): 163 s on 16 vCPUs (AMD EPYC).", "relaxations with a learned potential, and not DFT (69 atoms): 10 s on one shared H100.", "rev-vdW-DF2 relaxation of a slab, 4 runs (64 to 69 atoms): 17 to 73 s each on 16 vCPUs (AMD EPYC).", "rev-vdW-DF2 single point on a slab, with a search for lower electronic states, 4 runs (64 to 69 atoms): 11 to 729 s each on 16 vCPUs (AMD EPYC).", "r²SCAN+rVV10 single point on a slab, with a search for lower electronic states, 2 runs (64 to 69 atoms): 62 to 128 s each on 16 vCPUs (AMD EPYC).", "optB88-vdW single point on a slab, with a search for lower electronic states, 2 runs (64 to 69 atoms): 23 to 30 s each on 16 vCPUs (AMD EPYC).", "RPBE single point on a slab, with a search for lower electronic states, 2 runs (64 to 69 atoms): 15 to 29 s each on 16 vCPUs (AMD EPYC).", "rev-vdW-DF2 force constants of an adsorbate by finite differences in the DFT code (69 atoms): 449 s on 16 vCPUs (AMD EPYC)."]}